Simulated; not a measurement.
{"formula": "AuGaSb", "space_group": "P-1", "property": "plasma frequency and Fermi velocity", "method": {"name": "r²SCAN", "program": "The DFT code and BoltzTraP2 26.3.1", "known_error": "In our tests on 28 metals, its plasma frequencies missed the measured ones by 13% in the median and were mostly too high, most of all in the magnets Fe and FeSn, at 1.7 and 2.6 times the measured."}, "notes": ["BoltzTraP2 interpolated the bands from 2054 irreducible k-points. The sums over the Fermi surface are at 300 K, without spin–orbit coupling. The plasma frequency is Drude's, unscreened. All electrons are taken to have one mean free path λ, which isn't calculated. Correlations that make electrons heavier are left out."], "caution": "The crystal's structure or ground state is in some doubt; see the notes after the results.", "structure": {"cell": {"a": 4.056, "b": 5.251, "c": 6.584, "alpha": 85.39, "beta": 76.92, "gamma": 89.44}, "sites": [["Au", "2i", 0.171, 0.4777, 0.2879], ["Ga", "2i", 0.3867, 0.774, 0.5427], ["Sb", "2i", 0.2715, 0.2108, 0.9419]], "relaxed_in": "r²SCAN", "starting_structure": "a calculated one from the Alexandria database"}, "values": {"plasma_frequency_eV": 5.67, "rms_fermi_velocity_1e5_m_per_s": 9.55, "resistivity_times_mean_free_path_1e-16_ohm_m2": 15.4, "lowest_plasma_frequency_eV": 3.82, "highest_plasma_frequency_eV": 6.62, "resistivity_times_mean_free_path_along_best_axis_1e-16_ohm_m2": 11.7, "resistivity_times_mean_free_path_along_worst_axis_1e-16_ohm_m2": 29.5}, "ground_state": {"method": "r²SCAN", "program": "dft", "energy_above_hull_meV_per_atom": 121, "magnetic_order": "none"}, "notes_on_the_results": {"notes": ["The plasma frequency is 6.62 eV at 22° from [11−1], 6.15 at 19° from [1−11] and 3.82 at 11° from [011], with a root mean square of 5.67. On their own k-mesh, these sums have 0.31 states per eV and atom at the Fermi level.", "The resistivity times λ is 11.7 × 10⁻¹⁶ Ω m² at 21° from [11−1], 13.4 at 19° from [1−11] and 29.5 at 12° from [011], with a harmonic mean of 15.4.", "The remaining notes are on the crystal's structure and ground state.", "Another structure of this formula, one built by analogy with a form of AuTlSb, in space group Pna2_1, lies 27 meV per atom below the crystal."]}, "run_times": {"this_property": ["r²SCAN single point with band energies, 5 runs (6 atoms, 350 k-points): from 6 s (bands at 292 k-points) to 50 s (bands at 2,054 k-points) on 16 vCPUs, summing to 2.0 min.", "BoltzTraP2, band interpolation and Boltzmann transport, 3 runs (6 atoms, 5 bands): from 9 s (292 irreducible k-points) to 23 s (2,054 irreducible k-points) on 4 vCPUs (AMD EPYC), summing to 41 s.", "Together these used 34 vCPU-minutes."]}}